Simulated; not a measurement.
{"formula": "U2N2Te", "space_group": "I4/mmm", "property": "relaxed structure and formation energy", "method": {"name": "r²SCAN", "program": "dft", "known_error": "On compounds of Pa to Cm in our tests, with or without rVV10, it missed over 50 measured formation enthalpies by 0.07 to 0.08 eV per atom and 147 volumes by 2.2% on average."}, "notes": ["A learned potential took the relaxation's first steps, and DFT finished it. No distortion of lower symmetry was looked for, except any that an order of spins or orbitals brings, so the crystal may be unstable against one.", "In our tests the cohesive energies of Th to Cm missed by up to 1 eV per atom.", "The states at the Fermi level are averaged over about 0.1 eV.", "The formation energy is relative to α-U, N₂ molecules and trigonal Te.", "A partly filled 5f shell has several states in r²SCAN, and a calculation can end in one that is up to 0.1 eV per atom above the lowest, with another gap and another ranking of the magnetic orders. In our tests, r²SCAN's volumes for metals with moments on uranium ran from 4% too small to 7% too large. In our tests against measurement, r²SCAN bound U₂N₃ too strongly, by 0.12 to 0.15 eV per atom, though it had UN's formation energy right.", "The moments on uranium are the spins alone, without the orbital moment, which opposes the spin and is usually as large or larger. The real moments on uranium, and their order, may be quite different, and in many such metals they vanish.", "Uranium has no stable isotope, so this crystal is radioactive.", "Spin–orbit coupling, which is left out, splits the 5f bands of uranium, and DFT can miss strong correlation in them, so the real states at the Fermi level may be quite different.", "r²SCAN can give a metal moments that are too large, or that the real one lacks, and can choose the wrong order."], "caution": "Some of these results are doubtful; see the notes after them.", "structure": {"cell": {"a": 3.917, "c": 12.753}, "sites": [["U", "4e", 0, 0, 0.3394], ["N", "4d", 0, 0.5, 0.25], ["Te", "2a", 0, 0, 0]], "relaxed_in": "r²SCAN", "before_relaxation": {"source": "a measured one from the Crystallography Open Database", "space_group": "I4/mmm", "cell": {"a": 3.967, "c": 12.58}, "sites": [["U", "4e", 0, 0, 0.3399], ["N", "4d", 0, 0.5, 0.25], ["Te", "2a", 0, 0, 0]]}}, "values": {"formation_energy_eV_per_atom": -1.687, "cohesive_energy_eV_per_atom": 6.24, "band_gap_eV": 0.0, "states_at_fermi_level_per_eV_per_atom": 0.42, "unenhanced_sommerfeld_coefficient_mJ_per_K2_per_mol_of_atoms": 0.98, "density_g_per_cm3": 10.72, "volume_Å3_per_atom": 19.57, "magnetic_order": "ferromagnetic", "kind_of_order_is_decided_in_this_method": true, "net_moment_μB_per_formula_unit": 4.0, "dimensions_of_bonding": 3, "is_polar": false, "nearest_neighbours_Å": {"U–N": 2.27, "U–Te": 3.44}, "neighbours": {"U": "4 N at 2.27 Å and 4 Te at 3.44 Å [UN₄Te₄ square antiprism]", "N": "4 U at 2.27 Å", "Te": "8 U at 3.44 Å"}, "shortest_distances_of_other_pairs_Å": {"U–U": 3.59}}, "measured": ["Measured at an unlisted temperature: a = 3.967 Å and c = 12.580 Å (Leciejewicz et al., Solid State Communications 22, 697, 1977; COD 1522360). The relaxed volume is 1.2% smaller. In the measured cell, the relaxed fractional coordinates put every atom within 0.01 Å of its measured place.", "Measured: density 10.64 g/cm³ ((Na0.25Bi0.75)2O2Cl type, X-ray density).", "Measured: volume 19.73 Å³/atom (diffraction)."], "notes_on_the_results": {"notes": ["No energy above the hull was calculated in this method.", "An order of the f orbitals strains the crystal by up to 0.6% and shifts atoms by up to 0.01 Å, which is averaged out in the structure that is given.", "The f electrons can settle in several states here, and a plain start needn't reach the lowest. So after a first relaxation and search of the magnetic orders, the DFT code searched for it, on coarse settings and with no symmetry imposed. The r²SCAN structure and order were then found again, starting from that search's orbitals, which may have less symmetry than the structure that is given. A lower state may still exist, as in a larger cell. Each search of the orbitals was also tried with a negligible U, of 10⁻⁶ eV, which can change where it ends. The crystal isn't compared with competing phases, since their orbitals weren't searched in that way. The ground state wasn't run with spin–orbit coupling, since such a run can't be started from chosen orbitals here."]}, "run_times": {"relaxation_and_ground_state": ["r²SCAN single point, 30 runs: from 11 s (5 atoms, 512 k-points, light settings) to 7.1 min (20 atoms, 144 k-points, spin-polarised, light settings) on 4 vCPUs, summing to 75 min.", "r²SCAN single point, 6 runs (spin-polarised): from 24 s (10 atoms, 288 k-points, light settings) to 2.6 min (20 atoms, 400 k-points) on 16 vCPUs (AMD EPYC), summing to 5.7 min.", "r²SCAN single point, 2 runs (5 atoms, spin-polarised): 2.5 min (243 k-points) and 15 min (1,600 k-points) on 8 vCPUs (Intel Xeon).", "r²SCAN relaxation, 5 runs (spin-polarised): from 83 s (5 atoms, 400 k-points, 7 steps) to 16 min (5 atoms, 484 k-points, 12 steps) on 4 vCPUs, summing to 50 min.", "r²SCAN relaxation, 5 runs (spin-polarised): from 82 s (10 atoms, 200 k-points, 6 steps) to 31 min (20 atoms, 108 k-points, 11 steps) on 16 vCPUs, summing to 41 min.", "r²SCAN search for the lowest filling of the orbitals, 2 runs (5 atoms, 32 k-points, spin-polarised, light settings): 49 s to 4.0 min each on 8 vCPUs (Intel Xeon).", "r²SCAN search for the lowest filling of the orbitals, 4 runs (spin-polarised, light settings): from 39 s (5 atoms, 30 k-points) to 1.7 min (10 atoms, 16 k-points) on 4 vCPUs (Intel Xeon), summing to 4.7 min.", "r²SCAN single point with band energies, 3 runs (5 atoms, 972 k-points, spin-polarised): from 2.8 min (bands at 609 k-points) to 7.8 min (bands at 11 k-points) on 4 vCPUs (Intel Xeon), summing to 16 min.", "Together these used 25 vCPU-hours."]}}